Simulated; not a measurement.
{"material": "Hf₂Cu on InGaP₂(001)", "family": "metallic compounds on III–V and II–VI semiconductors", "design": {"semiconductor": "InGaP2", "face": "(001)", "contact": "Hf2Cu"}, "name": "Hf₂Cu on InGaP₂(001)", "semiconductor": "InGaP2", "semiconductor_face": "(001)", "contact": "Hf2Cu", "contact_structure": "relaxed from COD 1524980", "contact_space_group": "I4/mmm", "spin": "none, so any magnetic order is left out", "terminating_element": null, "segregated_element": null, "method": "Periodic cells of alternating semiconductor and contact, each with two interfaces and its own orientation of the contact, which takes the strain. The learned potential PET-MAD chose each cell's endings and arrangement. Our DFT code then relaxed all but the semiconductor's middle in r²SCAN (PAW, 480 eV). A barrier joins r²SCAN's Fermi level to the bulk's HSE06 band edges through the electrostatic potential in that middle, with spin–orbit coupling in the valence edge. It and the interface energy are means of the cell's two interfaces. The interface energy is against the bulk semiconductor and the strained contact, whose strain energy is the learned potential's, at the chemical potentials given, which are in the middle of any range that is left free, and against the pure element for any added atoms. That with no reservoir has each cell at the potentials that favour it least, of those that the two crystals allow with the difference between the two mixed elements held as given. A relaxation has settled once its forces are under 0.12 eV/Å and the next step promises under 0.03 eV, or once they are under 0.35 eV/Å and two steps have gained under 0.03 eV.", "check_against_measurements": {"summary": "This method failed its comparison with measurements on such contacts. Against 47 published barriers of cleanly laid contacts on III–V crystals, nearly all pure metals and two on an antimony-covered face, it was 0.30 eV off (root mean square), and 0.19 eV too low on average. The difference between two contacts on one crystal was 0.22 eV off, which is worse than the 0.17 eV of predicting none, though the difference between two semiconductors under one metal did beat that. These compounds, the ordered alloys and interface energies are unchecked. So these values are this method's, and aren't known to be a real contact's.", "properties": {}}, "notes": ["every interface is clean and at 0 K; the search lets the outer 3 to 4 Å of each crystal mix, which for a reactive metal can take up most or all of the contact, as that may be only 11 Å thick", "the search is short and can miss the lowest arrangement, and the barriers have no image lowering or band bending", "the k-mesh is shifted to leave out the zone's centre, so states at a band's very edge aren't sampled; a negative barrier means that the Fermi level lies in the band, and its size is rough", "VASP supplied the band edges' small steps from the k-mesh to the true extrema, and the spin–orbit shift", "the two mixed elements' chemical potentials differ as the energies of formation of InP and GaP do, or as nearly as the contact allows", "InGaP₂ is an ordered crystal, which stands for the alloy with equal parts"], "caution": "Some of these results are doubtful; see the notes after them.", "electron_barrier_eV": 0.62, "hole_barrier_eV": 1.11, "hse06_band_gap_eV": 1.73, "interface_energy_J_per_m2": -0.74, "interface_energy_with_no_reservoir_J_per_m2": -0.35, "values_are": "means over the cells", "cells_without_a_result": 0, "barrier_standard_error_eV": 0.2, "barrier_standard_error_is": "from these cells' scatter", "chemical_potentials_against_the_elements_eV": {"In": -0.35, "Ga": -0.64, "P": -0.35, "Hf": -0.12, "Cu": -0.23}, "cells": [{"contact_face": "(001)", "contact_strains_percent": [0.2, 0.2], "area_angstrom2": 80.1, "formula": "Cu16Ga20Hf46In20P47", "electron_barrier_eV": 0.82, "hole_barrier_eV": 0.91, "interface_energy_J_per_m2": -0.59, "rough_electron_barriers_at_the_semiconductors_upper_and_lower_faces_from_the_field_in_its_middle_eV": [0.61, 1.03], "k_mesh": [4, 4, 1], "largest_force_eV_per_angstrom": 0.111, "relaxation_settled": true, "thickest_mixed_layer_angstrom": 2.8, "contact_atoms": 62, "contact_atoms_over_3.6_angstrom_from_the_semiconductors": 30, "structure_from_the_learned_potential": {"lattice_angstrom": [[4.002, 8.004, 0.0], [-8.004, 4.002, 0.0], [2.201, 1.579, 38.996]], "species": ["Hf", "Hf", "Hf", "Hf", "Hf", "Hf", "Hf", "Hf", "P", "Hf", "Hf", "Hf", "Hf", "Hf", "Hf", "Hf", "P", "P", "P", "P", "In", "In", "In", "In", "In", "P", "P", "P", "P", "P", "Ga", "Ga", "Ga", "Ga", "Ga", "P", "P", "P", "P", "P", "In", "In", "In", "In", "In", "P", "P", "P", "P", "P", "Ga", "Ga", "Ga", "Ga", "Ga", "P", "P", "P", "P", "P", "In", "In", "In", "In", "In", "P", "P", "P", "P", "P", "Ga", "Ga", "Ga", "Ga", "Ga", "P", "P", "P", "P", "P", "In", "In", "In", "In", "In", "P", "P", "P", "P", "P", "Ga", "Ga", "Ga", "Ga", "Ga", "Hf", "P", "P", "P", "P", "Hf", "Hf", "P", "Hf", "P", "Hf", "Hf", "Hf", "P", "Hf", "Hf", "Hf", "Hf", "Hf", "Hf", "Hf", "Hf", "Cu", "Cu", "Cu", "Cu", "Cu", "Cu", "Cu", "Cu", "Hf", "Hf", "Hf", "Hf", "Hf", "Hf", "Hf", "Hf", "Hf", "Hf", "Hf", "Hf", "Hf", "Hf", "Hf", "Hf", "Cu", "Cu", "Cu", "Cu", "Cu", "Cu", "Cu", "Cu"], "cartesian_positions_angstrom": [[-1.938, 9.044, -14.97], [2.029, 7.035, -14.978], [-0.96, 6.061, -14.977], [-2.966, 2.004, -14.956], [0.086, 3.023, -14.762], [-4.994, 8.012, -14.753], [-3.992, 5.039, -14.761], [-6.919, 4.049, -14.772], [0.042, 8.028, -13.404], [-1.954, 4.033, -12.947], [-3.955, 10.037, -12.94], [0.906, 5.369, -12.694], [-4.824, 2.693, -12.678], [-1.327, 0.844, -12.608], [-2.58, 7.222, -12.606], [-5.957, 6.028, -12.591], [-3.853, 4.976, -11.786], [-0.052, 3.085, -11.792], [-6.986, 3.933, -11.724], [-4.938, 8.132, -11.737], [-2.081, 9.43, -10.053], [2.102, 6.583, -10.048], [-2.057, 1.712, -9.891], [-1.952, 6.323, -9.865], [-6.013, 6.018, -9.674], [0.099, 5.993, -8.411], [-0.091, 10.02, -8.409], [-3.994, 10.01, -8.403], [-3.924, 6.004, -8.242], [-0.09, 2.011, -8.244], [-4.015, 3.979, -7.013], [-4.022, 8.048, -7.012], [0.027, -0.031, -7.015], [0.014, 4.033, -7.013], [0.006, 8.006, -7.061], [-5.998, 3.997, -5.7], [2.0, 4.008, -5.702], [2.001, 7.995, -5.731], [-1.999, 4.002, -5.722], [-1.99, 8.012, -5.732], [-2.001, 10.005, -4.164], [-6.003, 6.003, -4.164], [2.001, 6.003, -4.164], [-2.001, 2.001, -4.164], [-2.001, 6.003, -4.164], [0.0, 10.005, -2.616], [-4.002, 6.003, -2.616], [-4.002, 10.005, -2.616], [0.0, 2.001, -2.616], [0.0, 6.003, -2.616], [-4.002, 4.002, -1.308], [-4.002, 8.004, -1.308], [0.0, 0.0, -1.308], [0.0, 4.002, -1.308], [0.0, 8.004, -1.308], [-6.003, 4.002, 0.0], [2.001, 4.002, 0.0], [2.001, 8.004, 0.0], [-2.001, 4.002, 0.0], [-2.001, 8.004, 0.0], [-2.001, 10.005, 1.549], [-6.003, 6.003, 1.549], [2.001, 6.003, 1.549], [-2.001, 2.001, 1.549], [-2.001, 6.003, 1.549], [0.0, 10.005, 3.098], [-4.002, 6.003, 3.098], [-4.002, 10.005, 3.098], [0.0, 2.001, 3.098], [0.0, 6.003, 3.098], [-4.002, 4.002, 4.406], [-4.002, 8.004, 4.406], [0.0, 0.0, 4.406], [0.0, 4.002, 4.406], [0.0, 8.004, 4.406], [-6.007, 4.029, 5.741], [1.97, 4.017, 5.701], [1.995, 8.012, 5.726], [-1.994, 3.962, 5.729], [-1.966, 7.964, 5.697], [-1.904, 9.969, 7.204], [1.883, 6.01, 7.256], [-1.956, 5.967, 7.259], [-6.083, 6.062, 7.281], [-1.966, 1.976, 7.31], [-3.96, 9.818, 8.698], [-4.003, 6.175, 8.721], [-3.958, 1.968, 8.884], [-0.031, 2.068, 8.945], [-0.088, 5.985, 9.093], [-3.899, 11.888, 9.797], [-4.096, 4.146, 9.838], [1.971, 5.064, 10.156], [-3.546, 7.924, 10.368], [-0.346, 8.073, 10.456], [-0.578, 3.769, 11.037], [-5.971, 3.845, 11.173], [2.389, 7.198, 11.264], [-2.745, 4.942, 11.691], [1.069, 2.737, 12.639], [-2.054, 7.392, 12.678], [-4.566, 2.4, 12.784], [-1.922, 2.202, 12.786], [-5.45, 8.853, 12.829], [-0.19, 5.49, 12.932], [-4.789, 5.598, 13.016], [-7.811, 4.286, 12.925], [1.031, 7.777, 13.254], [-2.914, 9.665, 13.796], [-2.441, 4.479, 14.449], [1.22, 2.648, 15.244], [-3.794, 7.53, 15.212], [-5.734, 3.691, 15.272], [-1.742, 1.594, 15.294], [-0.906, 8.701, 15.385], [3.239, 6.625, 15.368], [0.294, 5.692, 15.406], [-1.894, 6.356, 16.783], [-0.938, 3.704, 16.765], [2.353, 4.631, 16.985], [-4.438, 5.466, 16.758], [-3.582, 2.873, 16.765], [1.289, 7.707, 16.912], [0.193, 0.565, 17.005], [-2.885, 9.639, 17.083], [0.226, 5.615, 18.606], [1.272, 2.608, 18.537], [-3.727, 7.548, 18.611], [-2.737, 4.609, 18.685], [-1.772, 1.654, 18.659], [3.194, 6.632, 18.679], [-5.698, 3.622, 18.558], [-0.744, 8.601, 18.58], [-1.728, 6.63, 20.758], [-0.695, 3.629, 20.719], [2.241, 4.594, 20.712], [-4.775, 5.608, 20.757], [-3.797, 2.605, 20.734], [1.214, 7.601, 20.74], [0.296, 0.618, 20.683], [-2.746, 9.619, 20.68], [-3.749, 7.646, 22.447], [-2.748, 4.656, 22.367], [0.268, 5.58, 22.543], [1.322, 2.656, 22.469], [-5.792, 3.562, 22.515], [-0.885, 8.63, 22.463], [-1.731, 1.62, 22.217], [3.283, 6.55, 22.369]]}, "structure_relaxed_in_r2scan": {"lattice_angstrom": [[4.002, 8.004, 0.0], [-8.004, 4.002, 0.0], [2.209, 1.586, 39.053]], "species": ["Hf", "Hf", "Hf", "Hf", "Hf", "Hf", "Hf", "Hf", "P", "Hf", "Hf", "Hf", "Hf", "Hf", "Hf", "Hf", "P", "P", "P", "P", "In", "In", "In", "In", "In", "P", "P", "P", "P", "P", "Ga", "Ga", "Ga", "Ga", "Ga", "P", "P", "P", "P", "P", "In", "In", "In", "In", "In", "P", "P", "P", "P", "P", "Ga", "Ga", "Ga", "Ga", "Ga", "P", "P", "P", "P", "P", "In", "In", "In", "In", "In", "P", "P", "P", "P", "P", "Ga", "Ga", "Ga", "Ga", "Ga", "P", "P", "P", "P", "P", "In", "In", "In", "In", "In", "P", "P", "P", "P", "P", "Ga", "Ga", "Ga", "Ga", "Ga", "Hf", "P", "P", "P", "P", "Hf", "Hf", "P", "Hf", "P", "Hf", "Hf", "Hf", "P", "Hf", "Hf", "Hf", "Hf", "Hf", "Hf", "Hf", "Hf", "Cu", "Cu", "Cu", "Cu", "Cu", "Cu", "Cu", "Cu", "Hf", "Hf", "Hf", "Hf", "Hf", "Hf", "Hf", "Hf", "Hf", "Hf", "Hf", "Hf", "Hf", "Hf", "Hf", "Hf", "Cu", "Cu", "Cu", "Cu", "Cu", "Cu", "Cu", "Cu"], "cartesian_positions_angstrom": [[-1.956, 9.065, -14.973], [2.041, 7.009, -14.983], [-0.977, 6.032, -14.972], [-2.948, 2.033, -14.963], [0.078, 3.018, -14.729], [-4.97, 8.006, -14.716], [-3.992, 5.041, -14.723], [-6.946, 4.055, -14.712], [0.039, 8.027, -13.392], [-1.955, 4.029, -12.911], [-3.96, 10.037, -12.866], [0.916, 5.365, -12.694], [-4.834, 2.69, -12.672], [-1.32, 0.868, -12.63], [-2.6, 7.197, -12.625], [-5.962, 6.029, -12.569], [-3.86, 4.96, -11.751], [-0.052, 3.104, -11.743], [-7.009, 3.946, -11.676], [-4.925, 8.12, -11.695], [-2.106, 9.434, -10.086], [2.128, 6.579, -10.082], [-2.07, 1.73, -9.907], [-1.936, 6.3, -9.884], [-6.012, 6.009, -9.637], [0.116, 5.994, -8.421], [-0.107, 10.016, -8.419], [-3.993, 10.009, -8.403], [-3.916, 6.008, -8.238], [-0.098, 2.002, -8.238], [-4.011, 3.968, -7.023], [-4.032, 8.047, -7.012], [0.032, -0.037, -7.012], [0.01, 4.039, -7.023], [0.004, 8.004, -7.075], [-5.993, 3.999, -5.696], [1.992, 4.007, -5.696], [2.001, 7.995, -5.729], [-2.001, 4.003, -5.721], [-1.997, 8.013, -5.731], [-2.001, 10.005, -4.164], [-6.003, 6.003, -4.164], [2.001, 6.003, -4.164], [-2.001, 2.001, -4.164], [-2.001, 6.003, -4.164], [0.0, 10.005, -2.616], [-4.002, 6.003, -2.616], [-4.002, 10.005, -2.616], [0.0, 2.001, -2.616], [0.0, 6.003, -2.616], [-4.002, 4.002, -1.308], [-4.002, 8.004, -1.308], [0.0, 0.0, -1.308], [0.0, 4.002, -1.308], [0.0, 8.004, -1.308], [-6.003, 4.002, 0.0], [2.001, 4.002, 0.0], [2.001, 8.004, 0.0], [-2.001, 4.002, 0.0], [-2.001, 8.004, 0.0], [-2.001, 10.005, 1.549], [-6.003, 6.003, 1.549], [2.001, 6.003, 1.549], [-2.001, 2.001, 1.549], [-2.001, 6.003, 1.549], [0.0, 10.005, 3.098], [-4.002, 6.003, 3.098], [-4.002, 10.005, 3.098], [0.0, 2.001, 3.098], [0.0, 6.003, 3.098], [-4.002, 4.002, 4.406], [-4.002, 8.004, 4.406], [0.0, 0.0, 4.406], [0.0, 4.002, 4.406], [0.0, 8.004, 4.406], [-6.006, 4.034, 5.726], [1.97, 4.022, 5.702], [1.994, 8.014, 5.728], [-1.993, 3.961, 5.726], [-1.968, 7.964, 5.69], [-1.886, 9.98, 7.186], [1.89, 6.015, 7.264], [-1.963, 5.964, 7.255], [-6.084, 6.059, 7.277], [-1.977, 1.976, 7.322], [-3.937, 9.828, 8.667], [-4.011, 6.186, 8.706], [-3.979, 1.975, 8.886], [-0.025, 2.061, 8.955], [-0.09, 5.992, 9.069], [-3.873, 11.878, 9.801], [-4.111, 4.159, 9.835], [1.93, 5.029, 10.182], [-3.547, 7.959, 10.344], [-0.419, 8.087, 10.43], [-0.561, 3.776, 11.014], [-5.962, 3.849, 11.195], [2.449, 7.141, 11.274], [-2.742, 4.918, 11.689], [1.047, 2.753, 12.655], [-2.09, 7.41, 12.665], [-4.545, 2.43, 12.792], [-1.935, 2.172, 12.719], [-5.468, 8.836, 12.85], [-0.221, 5.504, 12.901], [-4.781, 5.632, 12.992], [-7.822, 4.336, 12.968], [1.002, 7.77, 13.18], [-2.868, 9.665, 13.831], [-2.447, 4.476, 14.453], [1.206, 2.647, 15.232], [-3.794, 7.548, 15.209], [-5.727, 3.689, 15.291], [-1.815, 1.56, 15.221], [-0.832, 8.663, 15.366], [3.207, 6.63, 15.357], [0.274, 5.716, 15.343], [-1.885, 6.384, 16.806], [-0.904, 3.664, 16.755], [2.312, 4.631, 16.988], [-4.455, 5.498, 16.734], [-3.574, 2.867, 16.785], [1.337, 7.662, 17.031], [0.143, 0.621, 16.969], [-2.862, 9.609, 17.039], [0.238, 5.608, 18.625], [1.275, 2.603, 18.586], [-3.745, 7.587, 18.65], [-2.74, 4.622, 18.679], [-1.755, 1.653, 18.663], [3.257, 6.618, 18.694], [-5.733, 3.623, 18.589], [-0.756, 8.621, 18.622], [-1.729, 6.63, 20.778], [-0.723, 3.628, 20.741], [2.239, 4.596, 20.74], [-4.763, 5.601, 20.774], [-3.777, 2.617, 20.734], [1.24, 7.609, 20.722], [0.28, 0.621, 20.713], [-2.739, 9.627, 20.738], [-3.756, 7.635, 22.482], [-2.757, 4.695, 22.424], [0.279, 5.603, 22.556], [1.338, 2.638, 22.492], [-5.769, 3.58, 22.554], [-0.842, 8.629, 22.483], [-1.746, 1.613, 22.292], [3.274, 6.523, 22.431]]}}, {"contact_face": "(001)", "contact_strains_percent": [-5.6, -5.6], "area_angstrom2": 80.1, "formula": "Cu18Ga19Hf45In20P47", "electron_barrier_eV": 0.42, "hole_barrier_eV": 1.32, "interface_energy_J_per_m2": -0.89, "depth_of_the_deepest_atom_whose_bonding_differs_from_the_bulks_angstrom": 4.0, "k_mesh": [4, 4, 1], "largest_force_eV_per_angstrom": 0.094, "relaxation_settled": true, "thickest_mixed_layer_angstrom": 3.5, "contact_atoms": 63, "contact_atoms_over_3.6_angstrom_from_the_semiconductors": 23, "structure_from_the_learned_potential": {"lattice_angstrom": [[4.002, 8.004, 0.0], [-8.004, 4.002, 0.0], [-2.882, -1.669, 37.805]], "species": ["Cu", "Cu", "Cu", "Cu", "Cu", "Cu", "Cu", "Cu", "Cu", "P", "P", "P", "Hf", "Hf", "Hf", "Hf", "Hf", "Hf", "P", "Hf", "P", "P", "Hf", "Hf", "In", "In", "In", "In", "In", "P", "P", "P", "P", "P", "Ga", "Ga", "Ga", "Ga", "Ga", "P", "P", "P", "P", "P", "In", "In", "In", "In", "In", "P", "P", "P", "P", "P", "Ga", "Ga", "Ga", "Ga", "Ga", "P", "P", "P", "P", "P", "In", "In", "In", "In", "In", "P", "P", "P", "P", "P", "Ga", "Ga", "Ga", "Ga", "Ga", "P", "P", "P", "P", "P", "In", "In", "In", "In", "In", "P", "P", "P", "P", "P", "Ga", "Ga", "Ga", "Hf", "Hf", "Ga", "P", "P", "Hf", "Hf", "Hf", "Hf", "Hf", "Hf", "Hf", "P", "P", "P", "P", "Hf", "Hf", "Hf", "Hf", "Hf", "Hf", "Hf", "Hf", "Hf", "Cu", "Cu", "Cu", "Cu", "Cu", "Cu", "Cu", "Cu", "Cu", "Hf", "Hf", "Hf", "Hf", "Hf", "Hf", "Hf", "Hf", "Hf", "Hf", "Hf", "Hf", "Hf", "Hf", "Hf", "Hf", "Hf", "Hf"], "cartesian_positions_angstrom": [[-0.85, 8.754, -14.886], [-2.002, 6.518, -14.847], [2.256, 7.711, -14.787], [0.728, 4.692, -14.772], [-4.592, 7.801, -14.795], [-5.774, 4.849, -14.691], [-3.243, 3.756, -14.641], [-0.636, 2.349, -14.605], [-3.671, 10.067, -14.618], [-1.573, 10.601, -13.813], [-3.821, 5.928, -13.607], [-0.468, 7.274, -13.111], [-2.957, 1.469, -13.039], [-6.221, 6.828, -12.887], [1.84, 6.034, -12.718], [-1.375, 4.794, -12.785], [-7.727, 4.035, -12.783], [-2.879, 8.321, -12.53], [-0.594, 2.432, -12.26], [-4.602, 4.058, -12.074], [2.347, 8.039, -11.106], [-5.147, 8.242, -11.054], [-0.146, 7.925, -10.536], [0.316, 4.085, -10.335], [-2.594, 6.058, -10.292], [-2.258, 10.184, -10.176], [-2.518, 2.77, -10.253], [-6.044, 5.44, -9.952], [2.218, 6.17, -9.368], [-0.239, 6.017, -8.547], [-0.184, 2.107, -8.578], [-0.166, 9.846, -8.471], [-4.11, 5.966, -8.276], [-3.743, 10.068, -8.098], [-4.006, 3.943, -7.068], [-4.003, 7.959, -6.97], [0.029, 0.12, -6.988], [-0.015, 3.943, -7.054], [-0.024, 7.994, -7.006], [-5.971, 4.029, -5.716], [1.969, 4.019, -5.738], [2.0, 8.016, -5.748], [-2.006, 3.978, -5.765], [-1.999, 7.975, -5.701], [-2.001, 10.005, -4.164], [-6.003, 6.003, -4.164], [2.001, 6.003, -4.164], [-2.001, 2.001, -4.164], [-2.001, 6.003, -4.164], [0.0, 10.005, -2.616], [-4.002, 6.003, -2.616], [-4.002, 10.005, -2.616], [0.0, 2.001, -2.616], [0.0, 6.003, -2.616], [-4.002, 4.002, -1.308], [-4.002, 8.004, -1.308], [0.0, 0.0, -1.308], [0.0, 4.002, -1.308], [0.0, 8.004, -1.308], [-6.003, 4.002, 0.0], [2.001, 4.002, 0.0], [2.001, 8.004, 0.0], [-2.001, 4.002, 0.0], [-2.001, 8.004, 0.0], [-2.001, 10.005, 1.549], [-6.003, 6.003, 1.549], [2.001, 6.003, 1.549], [-2.001, 2.001, 1.549], [-2.001, 6.003, 1.549], [0.0, 10.005, 3.098], [-4.002, 6.003, 3.098], [-4.002, 10.005, 3.098], [0.0, 2.001, 3.098], [0.0, 6.003, 3.098], [-4.002, 4.002, 4.406], [-4.002, 8.004, 4.406], [0.0, 0.0, 4.406], [0.0, 4.002, 4.406], [0.0, 8.004, 4.406], [-5.95, 3.998, 5.739], [2.026, 3.902, 5.712], [1.959, 8.119, 5.701], [-2.048, 4.006, 5.768], [-2.003, 7.871, 5.704], [2.011, 6.019, 7.016], [-1.834, 9.888, 7.149], [-2.118, 2.048, 7.391], [-2.043, 5.947, 7.429], [-5.905, 5.958, 7.388], [-3.89, 10.581, 8.47], [-0.031, 2.022, 8.792], [0.301, 5.862, 8.89], [-4.205, 2.197, 9.194], [-4.27, 6.189, 9.448], [2.506, 5.773, 10.036], [0.525, 3.831, 10.176], [-0.076, 0.278, 10.356], [-1.704, 6.35, 10.373], [-2.588, 9.831, 10.533], [-4.814, 4.259, 10.714], [-0.088, 8.641, 10.819], [-2.077, 3.907, 11.092], [-4.72, 7.68, 11.645], [1.929, 7.258, 12.268], [-3.534, 2.379, 12.741], [-0.232, 3.457, 12.845], [-6.69, 4.064, 12.874], [-1.764, 8.151, 12.868], [-3.082, 5.367, 13.064], [-0.181, 6.063, 13.11], [-3.967, 9.67, 13.292], [-5.675, 6.431, 13.639], [-1.265, 1.242, 13.684], [1.657, 4.893, 14.767], [0.541, 8.29, 15.011], [-3.704, 7.52, 15.108], [-1.963, 9.988, 15.166], [-2.185, 3.117, 15.39], [3.332, 7.258, 15.312], [-4.776, 4.612, 15.428], [-1.168, 5.873, 15.453], [0.578, 1.988, 15.506], [-2.974, 5.457, 17.182], [-0.006, 4.079, 17.059], [-5.434, 6.837, 17.111], [-4.162, 2.379, 17.09], [-1.656, 1.092, 17.098], [-6.811, 3.788, 17.131], [-1.534, 8.009, 17.048], [1.155, 6.544, 17.004], [-4.154, 9.291, 17.077], [-0.85, 5.981, 18.987], [1.814, 4.679, 18.921], [-3.472, 7.33, 18.962], [-2.193, 3.294, 18.85], [0.439, 1.933, 18.832], [-4.858, 4.601, 18.865], [0.489, 8.558, 18.968], [3.169, 7.245, 18.948], [-2.154, 9.918, 18.97], [-2.855, 5.268, 21.196], [-0.227, 3.926, 21.148], [-5.588, 6.632, 20.966], [-4.157, 2.623, 21.193], [-1.497, 1.244, 21.168], [-6.826, 3.978, 21.13], [-1.487, 7.973, 21.274], [1.197, 6.608, 21.262], [-4.172, 9.25, 21.208]]}, "structure_relaxed_in_r2scan": {"lattice_angstrom": [[4.002, 8.004, 0.0], [-8.004, 4.002, 0.0], [-2.864, -1.65, 37.886]], "species": ["Cu", "Cu", "Cu", "Cu", "Cu", "Cu", "Cu", "Cu", "Cu", "P", "P", "P", "Hf", "Hf", "Hf", "Hf", "Hf", "Hf", "P", "Hf", "P", "P", "Hf", "Hf", "In", "In", "In", "In", "In", "P", "P", "P", "P", "P", "Ga", "Ga", "Ga", "Ga", "Ga", "P", "P", "P", "P", "P", "In", "In", "In", "In", "In", "P", "P", "P", "P", "P", "Ga", "Ga", "Ga", "Ga", "Ga", "P", "P", "P", "P", "P", "In", "In", "In", "In", "In", "P", "P", "P", "P", "P", "Ga", "Ga", "Ga", "Ga", "Ga", "P", "P", "P", "P", "P", "In", "In", "In", "In", "In", "P", "P", "P", "P", "P", "Ga", "Ga", "Ga", "Hf", "Hf", "Ga", "P", "P", "Hf", "Hf", "Hf", "Hf", "Hf", "Hf", "Hf", "P", "P", "P", "P", "Hf", "Hf", "Hf", "Hf", "Hf", "Hf", "Hf", "Hf", "Hf", "Cu", "Cu", "Cu", "Cu", "Cu", "Cu", "Cu", "Cu", "Cu", "Hf", "Hf", "Hf", "Hf", "Hf", "Hf", "Hf", "Hf", "Hf", "Hf", "Hf", "Hf", "Hf", "Hf", "Hf", "Hf", "Hf", "Hf"], "cartesian_positions_angstrom": [[-0.923, 8.709, -14.843], [-1.986, 6.458, -14.859], [2.295, 7.728, -14.733], [0.644, 4.716, -14.754], [-4.564, 7.77, -14.845], [-5.832, 4.847, -14.73], [-3.198, 3.766, -14.689], [-0.686, 2.365, -14.642], [-3.631, 10.022, -14.6], [-1.554, 10.613, -13.813], [-3.829, 5.891, -13.643], [-0.446, 7.269, -13.094], [-2.975, 1.461, -13.056], [-6.215, 6.843, -12.928], [1.838, 6.016, -12.707], [-1.38, 4.789, -12.748], [-7.715, 4.0, -12.761], [-2.913, 8.221, -12.502], [-0.585, 2.417, -12.307], [-4.598, 4.071, -12.08], [2.353, 8.039, -11.068], [-5.15, 8.202, -11.054], [-0.129, 7.872, -10.537], [0.289, 4.101, -10.313], [-2.516, 5.992, -10.256], [-2.204, 10.187, -10.206], [-2.553, 2.81, -10.273], [-6.065, 5.45, -10.009], [2.203, 6.15, -9.375], [-0.194, 6.039, -8.442], [-0.168, 2.122, -8.571], [-0.138, 9.864, -8.429], [-4.122, 5.961, -8.312], [-3.735, 10.055, -8.131], [-4.016, 3.939, -7.086], [-3.995, 7.954, -6.996], [0.022, 0.106, -7.014], [-0.004, 3.956, -7.048], [-0.001, 8.027, -6.97], [-5.984, 4.03, -5.713], [1.981, 4.016, -5.73], [2.021, 8.012, -5.722], [-2.011, 3.986, -5.755], [-2.002, 7.981, -5.686], [-2.001, 10.005, -4.164], [-6.003, 6.003, -4.164], [2.001, 6.003, -4.164], [-2.001, 2.001, -4.164], [-2.001, 6.003, -4.164], [0.0, 10.005, -2.616], [-4.002, 6.003, -2.616], [-4.002, 10.005, -2.616], [0.0, 2.001, -2.616], [0.0, 6.003, -2.616], [-4.002, 4.002, -1.308], [-4.002, 8.004, -1.308], [0.0, 0.0, -1.308], [0.0, 4.002, -1.308], [0.0, 8.004, -1.308], [-6.003, 4.002, 0.0], [2.001, 4.002, 0.0], [2.001, 8.004, 0.0], [-2.001, 4.002, 0.0], [-2.001, 8.004, 0.0], [-2.001, 10.005, 1.549], [-6.003, 6.003, 1.549], [2.001, 6.003, 1.549], [-2.001, 2.001, 1.549], [-2.001, 6.003, 1.549], [0.0, 10.005, 3.098], [-4.002, 6.003, 3.098], [-4.002, 10.005, 3.098], [0.0, 2.001, 3.098], [0.0, 6.003, 3.098], [-4.002, 4.002, 4.406], [-4.002, 8.004, 4.406], [0.0, 0.0, 4.406], [0.0, 4.002, 4.406], [0.0, 8.004, 4.406], [-5.953, 3.982, 5.725], [2.022, 3.911, 5.705], [1.96, 8.121, 5.694], [-2.039, 4.02, 5.764], [-1.998, 7.869, 5.693], [1.971, 6.026, 7.024], [-1.852, 9.871, 7.158], [-2.117, 2.056, 7.392], [-2.034, 5.958, 7.442], [-5.923, 5.943, 7.368], [-3.905, 10.575, 8.45], [-0.034, 1.989, 8.786], [0.392, 5.837, 8.98], [-4.197, 2.156, 9.159], [-4.289, 6.198, 9.388], [2.557, 5.757, 10.059], [0.571, 3.761, 10.186], [-0.069, 0.282, 10.38], [-1.723, 6.318, 10.338], [-2.56, 9.847, 10.51], [-4.795, 4.321, 10.718], [-0.118, 8.607, 10.792], [-2.072, 3.894, 11.086], [-4.693, 7.61, 11.608], [1.91, 7.314, 12.245], [-3.562, 2.367, 12.746], [-0.233, 3.411, 12.831], [-6.621, 4.051, 12.861], [-1.781, 8.106, 12.851], [-3.112, 5.361, 13.045], [-0.178, 6.043, 13.098], [-3.996, 9.669, 13.244], [-5.721, 6.455, 13.655], [-1.321, 1.263, 13.705], [1.654, 4.906, 14.772], [0.549, 8.254, 15.006], [-3.72, 7.538, 15.108], [-1.935, 9.988, 15.095], [-2.229, 3.094, 15.446], [3.353, 7.242, 15.288], [-4.787, 4.625, 15.45], [-1.206, 5.886, 15.416], [0.551, 1.992, 15.556], [-2.952, 5.47, 17.224], [0.016, 4.128, 17.052], [-5.453, 6.868, 17.132], [-4.226, 2.384, 17.11], [-1.634, 1.032, 17.114], [-6.822, 3.752, 17.163], [-1.559, 8.018, 17.04], [1.166, 6.549, 17.017], [-4.143, 9.322, 17.101], [-0.826, 5.992, 19.014], [1.813, 4.691, 18.983], [-3.481, 7.34, 18.974], [-2.17, 3.316, 18.876], [0.441, 1.946, 18.884], [-4.876, 4.611, 18.893], [0.494, 8.585, 19.0], [3.161, 7.265, 19.054], [-2.185, 9.929, 19.046], [-2.869, 5.292, 21.155], [-0.211, 3.959, 21.213], [-5.565, 6.622, 20.997], [-4.149, 2.642, 21.186], [-1.506, 1.308, 21.198], [-6.826, 3.992, 21.188], [-1.482, 7.96, 21.274], [1.177, 6.642, 21.3], [-4.178, 9.225, 21.317]]}}], "notes_on_the_results": {"notes": ["in cells 1 and 2 the two interfaces together are rich in the semiconductor's anions, as the search could choose among a face's endings and add atoms; a real contact with fewer to draw on could have another barrier", "in all of its cells the two crystals have mixed, so the interface isn't abrupt: the barrier there is that of the mixed layer found, and not of the contact's own crystal and face, and the interface energy includes the heat of that reaction, as far as this thin cell and short search let it go", "the search could add or remove atoms at the chemical potentials given, as if from a reservoir, and the interface energy includes what that gained; had the two crystals been their only source, with pure elements left over or the alloy's proportions shifted, the same cells would give −0.35 J/m², or less if those elements reacted in turn", "along (001) this ordered alloy is a stack of pure planes, and the search tried only three of each face's four endings, so which parent compound's layer meets the contact, and a surplus of up to a plane, may come from that limit or from only a slight preference"]}, "run_times": ["structure search with the learned potential PET-MAD, 2 runs (149 atoms): 752 to 1,195 s each on 16 vCPUs (AMD EPYC).", "r²SCAN relaxation in our DFT code, 2 runs (149 atoms): 254 to 260 s each on 16 vCPUs (AMD EPYC).", "r²SCAN single point in our DFT code (149 atoms): 1,696 s on 16 vCPUs (AMD EPYC).", "r²SCAN single point in our DFT code (149 atoms): 375 s on 16 vCPUs (AMD EPYC)."]}